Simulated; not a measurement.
{"formula": "LaTe2", "space_group": "Pma2", "property": "electron–phonon coupling and superconductivity", "method": {"name": "Harmonic phonons and their coupling to the electrons by linear response in PBEsol, with spin–orbit coupling, and then the isotropic Eliashberg equations, with an assumed μ* of 0.13, the conventional value (arXiv:cond-mat/9604124), which we take at the phonons' root mean square energy", "program": "dft", "known_error": "In our tests on 11 heavy superconductors it gave 0.4 to 3.4 times the measured transition temperatures, and typically 0.8 times."}, "notes": ["The mesh of phonons stands for a supercell 16 Å wide. The electrons' smearing of 0.4 eV, with which the phonons were calculated, can hide a weak charge-density wave. For the sums over the Fermi surface, the phonons and their coupling were interpolated onto a much denser mesh.", "Our own script gets the gap at 0 K, which is Δ and not 2Δ, from the isotropic transition by Mitrović's fit, the coherence length from that gap, and the penetration depth from λ and the plasma energy, as means over directions for a crystal without defects.", "It's in PBEsol since we don't run r²SCAN's linear response with spin–orbit coupling.", "The remaining notes are on the crystal's structure and ground state.", "A measured crystal that otherwise matches it is reported with a distortion to a lower symmetry, which the calculated one lacks."], "caution": "Some of these results are doubtful; see the notes after them.", "values": {"electron_phonon_coupling_lambda": 0.59, "lambda_by_the_element_that_moves": {"La": 0.15, "Te": 0.44}, "three_lowest_branches_share_of_lambda_percent": 45, "most_strongly_coupled_share_of_the_zone_that_gives_half_of_lambda_percent": 23, "superconducting_temperature_K": 0.96, "superconducting_temperature_at_other_mu_star_K": {"0.10": 1.4, "0.16": 0.6}, "superconducting_temperature_anisotropic_K": 2.0, "superconducting_temperature_by_mcmillans_formula_K": 1.1, "superconducting_temperature_by_allen_and_dynes_formula_K": 1.2, "superconducting_gap_meV": 0.15, "gap_spread_percent": 130, "london_penetration_depth_nm": 55, "coherence_length_nm": 960, "sommerfeld_coefficient_with_phonon_enhancement_mJ_per_K2_per_mol_of_formula_units": 2.3, "states_of_both_spins_at_fermi_level_per_eV_per_atom": 0.21, "plasma_energy_eV": 4.5, "root_mean_square_fermi_speed_1e6_m_per_s": 1.08, "coupling_weighted_logarithmic_mean_phonon_energy_meV": 6.3, "coupling_weighted_root_mean_square_phonon_energy_meV": 8.5, "lambda_times_mean_square_phonon_energy_meV2": 43, "phonon_energy_below_which_half_of_lambda_lies_meV": 6.7, "highest_phonon_energy_meV": 19}, "structure": {"cell": {"a": 9.173, "b": 4.559, "c": 9.192}, "sites": [["La", "2a", 0, 0, 0], ["La", "2c", 0.25, 0.4763, 0.4528], ["Te", "2a", 0, 0, 0.36], ["Te", "2b", 0, 0.5, 0.7276], ["Te", "2c", 0.25, 0.494, 0.093], ["Te", "2c", 0.25, 0.9426, 0.7262]], "relaxed_in": "r²SCAN+rVV10", "starting_structure": "a calculated one from the Materials Project"}, "ground_state": {"method": "r²SCAN+rVV10", "program": "dft", "energy_above_hull_meV_per_atom": 0, "magnetic_order": "none"}, "notes_on_the_results": {"notes": ["The values aren't for the structure given, but for the one to which it relaxes again in PBEsol without dispersion forces or spin–orbit coupling, where its volume is 4.3% smaller, its atoms move by up to 0.26 Å and its space group becomes P4/nmm. Any axes are those of the new cell.", "The anisotropic transition temperature is from equations that let the gap vary over the Fermi surface, and follow the density of states away from the Fermi level. At a quarter of that temperature, the middle 90% of the states at the Fermi level have gaps of 0.06 to 0.39 meV, a spread of 126% of their mean. Those gaps fall into two groups, with about 20% of the states near 0.07 and the rest near 0.33 meV.", "The isotropic gap and coherence length may be far off in a crystal with two groups of gaps.", "With an eighth of the points on the mesh for the Fermi surface, λ comes out within 1%, and the transition 0.1 K lower. The full mesh's density of states is within 3% of the converged one. There were 2 runs, in which the phonons' mesh, the k-points and the Fermi surface's mesh stood for supercells of the following widths. At 13, 38 and 102 Å, the softest phonons depended much on their interpolation, and λ was 0.58. The run at 16, 31 and 94 Å gave this result. At q = (0, 0, 0.5), q = (0, 0.5, 0.5), q = (0.25, 0, 0) and q = (0.25, 0.5, 0) in the reciprocal axes of the cell that it relaxes to, in another space group, where a distortion would double the primitive cell, the phonons are merely interpolated, so an instability there could be missed. Plainly interpolated, some phonons would be imaginary, and only their correction on a finer mesh of k-points makes them real, so λ is rougher than usual.", "A run warned that the anisotropic equations gave gaps of both signs. An assumed μ* can then stand for too little repulsion, so their transition temperature may be too high.", "The remaining notes are on the crystal's structure and ground state.", "The ground state's bands, in r²SCAN+rVV10, touch or overlap only slightly, and that functional can close a real gap."]}, "run_times": {"this_property": ["PBEsol single point (12 atoms, 24 k-points): 12 s on 4 vCPUs (AMD EPYC).", "PBEsol relaxation (12 atoms, 60 k-points, 11 steps): 53 s on 4 vCPUs (AMD EPYC).", "PBEsol relaxation, 2 runs (12 atoms): 19 s (108 k-points, 6 steps) and 25 s (270 k-points, 4 steps) on 16 vCPUs (AMD EPYC).", "PBEsol+SOC DFPT electron–phonon coupling with its ground state, Boltzmann resistivity and Eliashberg equations, 2 runs (12 atoms): 3.5 h (64 k-points, 8-point q-mesh, 1,728-point fine k- and q-mesh) and 6.8 h (108 k-points, 4-point q-mesh, 2,048-point fine k- and q-mesh) on 60 vCPUs (Intel Xeon).", "Together these used 619 vCPU-hours."]}}